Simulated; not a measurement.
{"series": "on AlN(10-10), with one NH₂ on each top Al and one H on each top N: TiL₄ binds at N–H and loses L as HL", "what_changes": "the ligand L", "about": "These values are gathered from the members' own records, and the series may have further members that aren't given here. A pair of members is compared in the methods that have both. The methods disagree on it if two put it in opposite orders, each by more than any stated margin, and it's otherwise too close to tell if one is within that margin. Signs are counted likewise. A percentage is null where the mean size is within the margin. Agreement between methods doesn't show that they're right.", "quantities": [{"quantity": "the barrier from the lowest earlier minimum on the surface to the saddle, in eV", "methods_and_checks": ["Plane-wave PAW DFT on slabs in VASP 6.6.1, with no zero-point terms. A learned potential proposed the structures, r²SCAN+rVV10 converged them, and any other method is a single point on those. This sort of step missed our check against measurements. Against 4 measured apparent activation energies, of silanes with silica's OH and of water with Al–CH₃, with zero-point terms added, r²SCAN+rVV10 was off by 0.27 eV on average (31% of their mean size), and too low in 2. On the same structures the error was 0.26 eV (30%) in HSE06-D3(BJ), 0.28 eV (33%) in rev-vdW-DF2, 0.48 eV (56%) in RPBE. Of 5 differences over 0.3 eV between those cases, r²SCAN+rVV10 had the right sign in 3, and was off by 0.45 eV (55%) on average. One reference was measured in supercritical CO₂, and one is our slope through two measured rates. No barrier of a metal precursor, or on a nitride, was checked. As a rough test of energies, one molecule's ligand exchanges in r²SCAN+rVV10 released this share of a whole cycle's measured heat, which includes the film's condensation: 72% for Al₂O₃. These checks, and any counts of repeated searches, are from calculations in our DFT code, another code. On our DFT code's structures for 81 cases, VASP's barriers and energies differed from that code's by a mean 0.016 eV in r²SCAN+rVV10 (1.4% of their mean size), by 0.009 eV or less in HSE06-D3(BJ) and RPBE (under 1%), and by 0.031 eV in rev-vdW-DF2 (3%). In the 38 quickest of 64 cases that were repeated whole, r²SCAN+rVV10's values differed by a median 0.013 eV (1%). But three of those searches ended with another path or site, and had values up to fourfold, or 1.5 eV, apart. RPBE has no dispersion term, so can put a state that dispersion binds, as it does a large adsorbed molecule, far too high. The methods' agreement is therefore also counted without it."], "members": [{"member": "NMe₂", "note": "Its own record lists a doubt. Its largest rise ends at a product far above its lowest.", "r²SCAN+rVV10": 0.56, "HSE06-D3(BJ)": 0.61, "rev-vdW-DF2": 0.6, "RPBE": 1.31}, {"member": "OiPr", "note": "Its own record lists a doubt.", "r²SCAN+rVV10": 0.61, "HSE06-D3(BJ)": 0.74, "rev-vdW-DF2": 0.77, "RPBE": 2.04}], "agreement": {"margin": 0.03, "all methods but RPBE": {"on_each_member's_sign": {"agree": 2, "disagree": 0}, "on_each_pair's_order": {"agree": 1, "disagree": 0}}, "all methods": {"on_each_member's_sign": {"agree": 2, "disagree": 0}, "on_each_pair's_order": {"agree": 1, "disagree": 0}}, "HSE06-D3(BJ) against r²SCAN+rVV10": {"on_each_member's_sign": {"agree": 2, "disagree": 0}, "on_each_pair's_order": {"agree": 1, "disagree": 0}, "mean_difference": 0.09, "mean_absolute_difference_as_percent_of_the_mean_size": 15.4, "mean_absolute_difference_in_changes_between_members_as_percent_of_their_mean_size": 160.0}, "rev-vdW-DF2 against r²SCAN+rVV10": {"on_each_member's_sign": {"agree": 2, "disagree": 0}, "on_each_pair's_order": {"agree": 1, "disagree": 0}, "mean_difference": 0.1, "mean_absolute_difference_as_percent_of_the_mean_size": 17.1, "mean_absolute_difference_in_changes_between_members_as_percent_of_their_mean_size": 240.0}, "RPBE against r²SCAN+rVV10": {"on_each_member's_sign": {"agree": 2, "disagree": 0}, "on_each_pair's_order": {"agree": 1, "disagree": 0}, "mean_difference": 1.09, "mean_absolute_difference_as_percent_of_the_mean_size": 186.3, "mean_absolute_difference_in_changes_between_members_as_percent_of_their_mean_size": 1360.0}}}, {"quantity": "the largest rise on the whole way from the reactants to the products, any desorption included, in eV", "methods_and_checks": ["Plane-wave PAW DFT on slabs in VASP 6.6.1, with no zero-point terms. A learned potential proposed the structures, r²SCAN+rVV10 converged them, and any other method is a single point on those. This sort of step missed our check against measurements. Against 4 measured apparent activation energies, of silanes with silica's OH and of water with Al–CH₃, with zero-point terms added, r²SCAN+rVV10 was off by 0.27 eV on average (31% of their mean size), and too low in 2. On the same structures the error was 0.26 eV (30%) in HSE06-D3(BJ), 0.28 eV (33%) in rev-vdW-DF2, 0.48 eV (56%) in RPBE. Of 5 differences over 0.3 eV between those cases, r²SCAN+rVV10 had the right sign in 3, and was off by 0.45 eV (55%) on average. One reference was measured in supercritical CO₂, and one is our slope through two measured rates. No barrier of a metal precursor, or on a nitride, was checked. As a rough test of energies, one molecule's ligand exchanges in r²SCAN+rVV10 released this share of a whole cycle's measured heat, which includes the film's condensation: 72% for Al₂O₃. These checks, and any counts of repeated searches, are from calculations in our DFT code, another code. On our DFT code's structures for 81 cases, VASP's barriers and energies differed from that code's by a mean 0.016 eV in r²SCAN+rVV10 (1.4% of their mean size), by 0.009 eV or less in HSE06-D3(BJ) and RPBE (under 1%), and by 0.031 eV in rev-vdW-DF2 (3%). In the 38 quickest of 64 cases that were repeated whole, r²SCAN+rVV10's values differed by a median 0.013 eV (1%). But three of those searches ended with another path or site, and had values up to fourfold, or 1.5 eV, apart. RPBE has no dispersion term, so can put a state that dispersion binds, as it does a large adsorbed molecule, far too high. The methods' agreement is therefore also counted without it."], "members": [{"member": "NMe₂", "note": "Its own record lists a doubt. Its largest rise ends at a product far above its lowest.", "r²SCAN+rVV10": 1.39, "HSE06-D3(BJ)": 1.3, "rev-vdW-DF2": 1.35, "RPBE": 1.95}, {"member": "OiPr", "note": "Its own record lists a doubt.", "r²SCAN+rVV10": 1.13, "HSE06-D3(BJ)": 1.07, "rev-vdW-DF2": 1.18, "RPBE": 2.63}], "agreement": {"margin": 0.03, "all methods but RPBE": {"on_each_member's_sign": {"agree": 2, "disagree": 0}, "on_each_pair's_order": {"agree": 1, "disagree": 0}}, "all methods": {"on_each_member's_sign": {"agree": 2, "disagree": 0}, "on_each_pair's_order": {"agree": 0, "disagree": 1}}, "HSE06-D3(BJ) against r²SCAN+rVV10": {"on_each_member's_sign": {"agree": 2, "disagree": 0}, "on_each_pair's_order": {"agree": 1, "disagree": 0}, "mean_difference": -0.075, "mean_absolute_difference_as_percent_of_the_mean_size": 6.0, "mean_absolute_difference_in_changes_between_members_as_percent_of_their_mean_size": 11.5}, "rev-vdW-DF2 against r²SCAN+rVV10": {"on_each_member's_sign": {"agree": 2, "disagree": 0}, "on_each_pair's_order": {"agree": 1, "disagree": 0}, "mean_difference": 0.005, "mean_absolute_difference_as_percent_of_the_mean_size": 3.6, "mean_absolute_difference_in_changes_between_members_as_percent_of_their_mean_size": 34.6}, "RPBE against r²SCAN+rVV10": {"on_each_member's_sign": {"agree": 2, "disagree": 0}, "on_each_pair's_order": {"agree": 0, "disagree": 1}, "mean_difference": 1.03, "mean_absolute_difference_as_percent_of_the_mean_size": 81.7, "mean_absolute_difference_in_changes_between_members_as_percent_of_their_mean_size": 361.5}}}, {"quantity": "the saddle's energy from the gas, in eV", "methods_and_checks": ["Plane-wave PAW DFT on slabs in VASP 6.6.1, with no zero-point terms. A learned potential proposed the structures, r²SCAN+rVV10 converged them, and any other method is a single point on those. This sort of step missed our check against measurements. Against 4 measured apparent activation energies, of silanes with silica's OH and of water with Al–CH₃, with zero-point terms added, r²SCAN+rVV10 was off by 0.27 eV on average (31% of their mean size), and too low in 2. On the same structures the error was 0.26 eV (30%) in HSE06-D3(BJ), 0.28 eV (33%) in rev-vdW-DF2, 0.48 eV (56%) in RPBE. Of 5 differences over 0.3 eV between those cases, r²SCAN+rVV10 had the right sign in 3, and was off by 0.45 eV (55%) on average. One reference was measured in supercritical CO₂, and one is our slope through two measured rates. No barrier of a metal precursor, or on a nitride, was checked. As a rough test of energies, one molecule's ligand exchanges in r²SCAN+rVV10 released this share of a whole cycle's measured heat, which includes the film's condensation: 72% for Al₂O₃. These checks, and any counts of repeated searches, are from calculations in our DFT code, another code. On our DFT code's structures for 81 cases, VASP's barriers and energies differed from that code's by a mean 0.016 eV in r²SCAN+rVV10 (1.4% of their mean size), by 0.009 eV or less in HSE06-D3(BJ) and RPBE (under 1%), and by 0.031 eV in rev-vdW-DF2 (3%). In the 38 quickest of 64 cases that were repeated whole, r²SCAN+rVV10's values differed by a median 0.013 eV (1%). But three of those searches ended with another path or site, and had values up to fourfold, or 1.5 eV, apart. RPBE has no dispersion term, so can put a state that dispersion binds, as it does a large adsorbed molecule, far too high. The methods' agreement is therefore also counted without it."], "members": [{"member": "NMe₂", "note": "Its own record lists a doubt. Its largest rise ends at a product far above its lowest.", "r²SCAN+rVV10": -0.34, "HSE06-D3(BJ)": -0.36, "rev-vdW-DF2": -0.16, "RPBE": 1.95}, {"member": "OiPr", "note": "Its own record lists a doubt.", "r²SCAN+rVV10": -0.58, "HSE06-D3(BJ)": -0.56, "rev-vdW-DF2": -0.29, "RPBE": 2.63}], "agreement": {"margin": 0.03, "all methods but RPBE": {"on_each_member's_sign": {"agree": 2, "disagree": 0}, "on_each_pair's_order": {"agree": 1, "disagree": 0}}, "all methods": {"on_each_member's_sign": {"agree": 0, "disagree": 2}, "on_each_pair's_order": {"agree": 0, "disagree": 1}}, "HSE06-D3(BJ) against r²SCAN+rVV10": {"on_each_member's_sign": {"agree": 2, "disagree": 0}, "on_each_pair's_order": {"agree": 1, "disagree": 0}, "mean_difference": 0.0, "mean_absolute_difference_as_percent_of_the_mean_size": 4.3, "mean_absolute_difference_in_changes_between_members_as_percent_of_their_mean_size": 16.7}, "rev-vdW-DF2 against r²SCAN+rVV10": {"on_each_member's_sign": {"agree": 2, "disagree": 0}, "on_each_pair's_order": {"agree": 1, "disagree": 0}, "mean_difference": 0.235, "mean_absolute_difference_as_percent_of_the_mean_size": 51.1, "mean_absolute_difference_in_changes_between_members_as_percent_of_their_mean_size": 45.8}, "RPBE against r²SCAN+rVV10": {"on_each_member's_sign": {"agree": 0, "disagree": 2}, "on_each_pair's_order": {"agree": 0, "disagree": 1}, "mean_difference": 2.75, "mean_absolute_difference_as_percent_of_the_mean_size": 597.8, "mean_absolute_difference_in_changes_between_members_as_percent_of_their_mean_size": 383.3}}}, {"quantity": "the adsorption energy, in eV", "methods_and_checks": ["Plane-wave PAW DFT on slabs in VASP 6.6.1, with no zero-point terms. A learned potential proposed the structures, r²SCAN+rVV10 converged them, and any other method is a single point on those. This sort of step missed our check against measurements. Against 4 measured apparent activation energies, of silanes with silica's OH and of water with Al–CH₃, with zero-point terms added, r²SCAN+rVV10 was off by 0.27 eV on average (31% of their mean size), and too low in 2. On the same structures the error was 0.26 eV (30%) in HSE06-D3(BJ), 0.28 eV (33%) in rev-vdW-DF2, 0.48 eV (56%) in RPBE. Of 5 differences over 0.3 eV between those cases, r²SCAN+rVV10 had the right sign in 3, and was off by 0.45 eV (55%) on average. One reference was measured in supercritical CO₂, and one is our slope through two measured rates. No barrier of a metal precursor, or on a nitride, was checked. As a rough test of energies, one molecule's ligand exchanges in r²SCAN+rVV10 released this share of a whole cycle's measured heat, which includes the film's condensation: 72% for Al₂O₃. These checks, and any counts of repeated searches, are from calculations in our DFT code, another code. On our DFT code's structures for 81 cases, VASP's barriers and energies differed from that code's by a mean 0.016 eV in r²SCAN+rVV10 (1.4% of their mean size), by 0.009 eV or less in HSE06-D3(BJ) and RPBE (under 1%), and by 0.031 eV in rev-vdW-DF2 (3%). In the 38 quickest of 64 cases that were repeated whole, r²SCAN+rVV10's values differed by a median 0.013 eV (1%). But three of those searches ended with another path or site, and had values up to fourfold, or 1.5 eV, apart. RPBE has no dispersion term, so can put a state that dispersion binds, as it does a large adsorbed molecule, far too high. The methods' agreement is therefore also counted without it."], "members": [{"member": "NMe₂", "note": "Its own record lists a doubt. Its largest rise ends at a product far above its lowest.", "r²SCAN+rVV10": -0.9, "HSE06-D3(BJ)": -0.97, "rev-vdW-DF2": -0.76, "RPBE": 0.64}, {"member": "OiPr", "note": "Its own record lists a doubt.", "r²SCAN+rVV10": -1.19, "HSE06-D3(BJ)": -1.31, "rev-vdW-DF2": -1.06, "RPBE": 0.59}], "agreement": {"margin": 0.03, "all methods but RPBE": {"on_each_member's_sign": {"agree": 2, "disagree": 0}, "on_each_pair's_order": {"agree": 1, "disagree": 0}}, "all methods": {"on_each_member's_sign": {"agree": 0, "disagree": 2}, "on_each_pair's_order": {"agree": 1, "disagree": 0}}, "HSE06-D3(BJ) against r²SCAN+rVV10": {"on_each_member's_sign": {"agree": 2, "disagree": 0}, "on_each_pair's_order": {"agree": 1, "disagree": 0}, "mean_difference": -0.095, "mean_absolute_difference_as_percent_of_the_mean_size": 9.1, "mean_absolute_difference_in_changes_between_members_as_percent_of_their_mean_size": 17.2}, "rev-vdW-DF2 against r²SCAN+rVV10": {"on_each_member's_sign": {"agree": 2, "disagree": 0}, "on_each_pair's_order": {"agree": 1, "disagree": 0}, "mean_difference": 0.135, "mean_absolute_difference_as_percent_of_the_mean_size": 12.9, "mean_absolute_difference_in_changes_between_members_as_percent_of_their_mean_size": 3.4}, "RPBE against r²SCAN+rVV10": {"on_each_member's_sign": {"agree": 0, "disagree": 2}, "on_each_pair's_order": {"agree": 1, "disagree": 0}, "mean_difference": 1.66, "mean_absolute_difference_as_percent_of_the_mean_size": 158.9, "mean_absolute_difference_in_changes_between_members_as_percent_of_their_mean_size": 82.8}}}, {"quantity": "the reaction energy, in eV", "methods_and_checks": ["Plane-wave PAW DFT on slabs in VASP 6.6.1, with no zero-point terms. A learned potential proposed the structures, r²SCAN+rVV10 converged them, and any other method is a single point on those. This sort of step missed our check against measurements. Against 4 measured apparent activation energies, of silanes with silica's OH and of water with Al–CH₃, with zero-point terms added, r²SCAN+rVV10 was off by 0.27 eV on average (31% of their mean size), and too low in 2. On the same structures the error was 0.26 eV (30%) in HSE06-D3(BJ), 0.28 eV (33%) in rev-vdW-DF2, 0.48 eV (56%) in RPBE. Of 5 differences over 0.3 eV between those cases, r²SCAN+rVV10 had the right sign in 3, and was off by 0.45 eV (55%) on average. One reference was measured in supercritical CO₂, and one is our slope through two measured rates. No barrier of a metal precursor, or on a nitride, was checked. As a rough test of energies, one molecule's ligand exchanges in r²SCAN+rVV10 released this share of a whole cycle's measured heat, which includes the film's condensation: 72% for Al₂O₃. These checks, and any counts of repeated searches, are from calculations in our DFT code, another code. On our DFT code's structures for 81 cases, VASP's barriers and energies differed from that code's by a mean 0.016 eV in r²SCAN+rVV10 (1.4% of their mean size), by 0.009 eV or less in HSE06-D3(BJ) and RPBE (under 1%), and by 0.031 eV in rev-vdW-DF2 (3%). In the 38 quickest of 64 cases that were repeated whole, r²SCAN+rVV10's values differed by a median 0.013 eV (1%). But three of those searches ended with another path or site, and had values up to fourfold, or 1.5 eV, apart. RPBE has no dispersion term, so can put a state that dispersion binds, as it does a large adsorbed molecule, far too high. The methods' agreement is therefore also counted without it."], "members": [{"member": "NMe₂", "note": "Its own record lists a doubt. Its largest rise ends at a product far above its lowest.", "r²SCAN+rVV10": -0.48, "HSE06-D3(BJ)": -0.64, "rev-vdW-DF2": -0.32, "RPBE": 0.75}, {"member": "OiPr", "note": "Its own record lists a doubt. In RPBE another of its products lies lower.", "r²SCAN+rVV10": -0.29, "HSE06-D3(BJ)": -0.45, "rev-vdW-DF2": -0.09, "RPBE": 1.57}], "agreement": {"margin": 0.03, "all methods but RPBE": {"on_each_member's_sign": {"agree": 2, "disagree": 0}, "on_each_pair's_order": {"agree": 1, "disagree": 0}}, "all methods": {"on_each_member's_sign": {"agree": 0, "disagree": 2}, "on_each_pair's_order": {"agree": 1, "disagree": 0}}, "HSE06-D3(BJ) against r²SCAN+rVV10": {"on_each_member's_sign": {"agree": 2, "disagree": 0}, "on_each_pair's_order": {"agree": 1, "disagree": 0}, "mean_difference": -0.16, "mean_absolute_difference_as_percent_of_the_mean_size": 41.6, "mean_absolute_difference_in_changes_between_members_as_percent_of_their_mean_size": 0.0}, "rev-vdW-DF2 against r²SCAN+rVV10": {"on_each_member's_sign": {"agree": 2, "disagree": 0}, "on_each_pair's_order": {"agree": 1, "disagree": 0}, "mean_difference": 0.18, "mean_absolute_difference_as_percent_of_the_mean_size": 46.8, "mean_absolute_difference_in_changes_between_members_as_percent_of_their_mean_size": 21.1}, "RPBE against r²SCAN+rVV10": {"on_each_member's_sign": {"agree": 0, "disagree": 2}, "on_each_pair's_order": {"agree": 1, "disagree": 0}, "mean_difference": 1.54, "mean_absolute_difference_as_percent_of_the_mean_size": 401.3, "mean_absolute_difference_in_changes_between_members_as_percent_of_their_mean_size": 331.6}}}]}